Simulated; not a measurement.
{"property": "capture of carriers at a defect's level", "host": "α-Al₂O₃", "formula": "Al2O3", "space_group": "R-3c", "defect": "Ca on a site of Al next to Ge on a site of Al", "symbol": "Ca_Al–Ge_Al", "level": "(+2/+1)", "series": ["Capture at the levels of Ca_Al–Ge_Al in α-Al₂O₃", "Capture at the (+2/+1) level of Ca_Al in α-Al₂O₃, alone and with a neighbouring defect", "Capture at the (+2/+1) level of Ge_Al in α-Al₂O₃, alone and with a neighbouring defect"], "method": "Every value is calculated by DFT, and not measured, in our plane-wave PAW DFT code. Each is under its method's name: the screened hybrid HSE06; DD-r²SCAN, which is r²SCAN with a share of 1/ε∞ = 0.322 of unscreened exact exchange; the middle-range hybrid HISS; or plain r²SCAN, whose gap is too narrow. The cell has 190 sites, on r²SCAN's lattice, with one mean-value k-point and smooth cutoffs centred on 510 eV (HSE06 and HISS) and 540 eV (DD-r²SCAN and r²SCAN). Each charge's start came from a search of many sites, shapes and spins in r²SCAN and HSE06, on an earlier build. HSE06 relaxed those starts. To find two states that a downhill path joins, one charge's structure is then given the other charge and relaxed. Each method relaxed both states at those spins, and followed each along the line through the minima, with closed shells kept unpolarised. Lower electronic states were searched for at both minima's structures, and not at the other points. The points take a looser SCF tolerance than the default, which moved a test's energy by under 0.2 meV. Where the carrier leaves its orbital on the defect, the difference of the two curves is extended as a straight line. Levels have Kumagai and Oba's correction (Phys. Rev. B 89, 195205), and count from that method's own band edges. The ions beyond the cell are added, as a second vibration that a point charge displaces, to the relaxation energies, Huang–Rhys factors, light, barriers and cross-sections. Cross-sections follow Alkauskas, Yan and Van de Walle (Phys. Rev. B 90, 075202), on each method's anharmonic curves. All take HSE06's electron–phonon coupling with the bands within 26 meV of the edge, uncorrected for the cell's charge, and a point charge's Sommerfeld factor at HSE06's harmonic mean mass. That analysis is by our own code. There is no spin–orbit coupling, dispersion term, vibrational entropy or narrowing of the gap by vibrations.", "lab_check": {"result": "This kind missed most of the marks that were set before it was compared with measurements. Only its levels passed. The figures are HSE06's, mostly for Si, Ge and GaN, and no gate oxide or silicon nitride was checked.", "levels": "Passed in HSE06 and DD-r²SCAN, and missed in the other two. 55 of 57 were found, and missed by 0.13 eV on average (10% of the gap), and by up to 0.67. DD-r²SCAN's missed by 0.13, HISS's by 0.18 and r²SCAN's by 0.28. Differences within a host missed by 0.14 eV, which is 90% of their mean size, though those over 0.2 eV had the right sign in 93% of pairs. The only three in oxides (Ga₂O₃ and ZnO) were all about 0.4 eV too shallow (34 to 71% of their depth). HSE06's gaps of GaN and AlN are 8% too narrow, and the other hybrids' 5 to 16% too wide. Oxides' gaps may be further off.", "relaxation_energies": "Missed. 20 were too large by 0.17 eV on average (53% of the measured mean), as an offset and not a factor, and the other hybrids' were larger still. In GaN about 0.07 eV of that comes from how the measured ones are defined. Changes within a host were good to 28%, and those over 0.1 eV had the right sign in 96% of pairs. Ten phonon energies were 37% too low, largely as they leave out the ions beyond the cell.", "light": "Missed. All 16 energies were too low, by 0.45 eV on average (17%; DD-r²SCAN's missed by 12% and HISS's by 11%) and by up to 1.3 in ZnO, though changes over 0.2 eV within a host all had the right sign. Ten widths in GaN were within 11% on average, but their order was unreliable.", "cross_sections": "Missed badly. 30 of 44 got a value. The 16 that release under three times their relaxation energy were off by a median factor of 10, and by up to 10⁵. The other 14 were off by a median factor of about 6,000, and by up to 10¹⁰ or more, nearly all too low, as were all 7 at attractive centres.", "barriers": "Missed. The cross-sections' own had a value for only 11, which missed by 0.02 eV on average, or as much as their size. Of the 16 classical barriers on the curves, 8 were under 0.1 eV, and the rest were 0.12 to 2.3 eV. So a high barrier or a small cross-section here doesn't show that the real capture is slow."}, "known_error": "A random sample, of 69 levels of 25 defects, was repeated in HSE06 in a cell about twice as large, at one k-point. In gaps over 2 eV the levels moved by 0.3% of the gap on average, the relaxation energies by 1.5% of their mean and the barriers by 5% of theirs. In narrower gaps those were 1.3%, 7% and 27%, the last mostly in a few cases. Cross-sections typically moved under twofold, but at worst by over 10⁵ (in Ge). By the later, fuller set of those repeats, about one in nine distances between the minima, and one in seven Huang–Rhys factors, moved by 10% or more. Searching 26 crossings in all coordinates changed their barriers by about 20% of their mean, and lowered 5 by over 0.1 eV. In a small cell, VASP's HSE06 repeated 172 sums of the two relaxation energies to 0.3% of their mean in the wider gaps, and to 0.5% in the narrower. In one more it ended in another electronic state, and was 55% higher. A barrier that rests on an extended curve is rough. Searching 61 defects again, with three times the random moves, found a lower state at 7 of their 183 stable charges (4%).", "definitions": "Q is the mass-weighted distance along the straight line from the higher charge's minimum (x = 0) to the lower's (x = 1). A charge's relaxation energy is its energy at the other's structure above its own minimum. Its phonon energy is from the cell's curvature along Q about that minimum, and its Huang–Rhys factor counts the phonons in its relaxation. A barrier on the curves is the least classical energy at which the two states meet, with the carrier at its band's edge. Tunnelling or a crossing off the line can make a real activation energy far lower, and a repulsive centre's field adds to it. Marcus's is (released − λ)²/4λ, for the mean relaxation energy λ, where the two are within twofold. A capture is inverted if it releases more than the final charge's relaxation energy. Light's energies are vertical ones, between the level and that band's edge. They're given where they lie in the gap and both charges keep the carrier on the defect, and don't show that it glows. A width is at half height, for a Gaussian. It takes one vibration along the line for all those in the cell, and so is narrower than they would give wherever soft and stiff ones both take part. A cross-section is for direct capture by many phonons alone, into one final structure, and is the coefficient over √(3kT/m), with the density-of-states mass. It leaves out capture through excited or hydrogen-like states, other vibrations, Auger capture and light, so a real one can be far larger. The carrier is taken to be in its band, though many oxides trap holes by themselves. A host's atom between the sites, with an empty site beside it, has sometimes just swung aside by about 1 Å, with its bonds whole. A small v is a vacancy.", "notes_with_values_in_HSE06_unless_they_name_another_method": ["Some of these results are doubtful; see the notes after them."], "band_gap_eV": {"HSE06": 8.11, "DD-r²SCAN": 10.15, "HISS": 9.45, "r²SCAN": 7.15}, "level_above_valence_band_eV": {"HSE06": 0.36, "DD-r²SCAN": 1.35, "HISS": 0.79, "r²SCAN": -0.22}, "distance_between_the_minima_u½Å": {"HSE06": 1.78, "DD-r²SCAN": 2.13, "HISS": 2.11, "r²SCAN": 1.48}, "longest_move_of_an_atom_Å": {"HSE06": 0.18, "DD-r²SCAN": 0.19, "HISS": 0.2, "r²SCAN": 0.14}, "part_of_each_relaxation_energy_from_ions_beyond_the_cell_eV": 0.39, "states": [{"charge": 2, "net_spin_μB": 2, "structure_in_HSE06": "One Ca lies 0.40 Å from a 6-fold site of Al, with 6 O at 2.07 to 2.35 Å. One Ge lies on a 6-fold site of Al, with 6 O at 1.87 to 1.93 Å. Those two atoms are 2.96 Å apart.", "relaxation_is_a_rough_one_from_an_extended_curve_in": "HSE06 and r²SCAN", "relaxation_energy_eV": {"HSE06": 1.38, "DD-r²SCAN": 1.52, "HISS": 1.46, "r²SCAN": 0.63}, "phonon_energy_meV": {"HSE06": 51, "DD-r²SCAN": 50, "HISS": 50, "r²SCAN": 39}, "Huang_Rhys_factor": {"HSE06": 23.0, "DD-r²SCAN": 26.0, "HISS": 25.0, "r²SCAN": 9.6}}, {"charge": 1, "net_spin_μB": 1, "structure_in_HSE06": "One Ca lies 0.38 Å from a 6-fold site of Al, with 6 O at 2.06 to 2.37 Å. One Ge lies on a 6-fold site of Al, with 6 O at 1.88 to 1.92 Å. Those two atoms are 2.94 Å apart.", "relaxation_energy_eV": {"HSE06": 1.54, "DD-r²SCAN": 1.9, "HISS": 1.9, "r²SCAN": 0.85}, "phonon_energy_meV": {"HSE06": 61, "DD-r²SCAN": 56, "HISS": 56, "r²SCAN": 56}, "Huang_Rhys_factor": {"HSE06": 23.0, "DD-r²SCAN": 30.0, "HISS": 30.0, "r²SCAN": 12.0}}], "electron_capture": {"reaction": "Ca_Al–Ge_Al(+2) + e⁻ → Ca_Al–Ge_Al(+1)", "centre": "attractive", "energy_released_eV": {"HSE06": 7.75, "DD-r²SCAN": 8.8, "HISS": 8.66, "r²SCAN": 7.37}, "barrier_rests_on_an_extended_curve_in": "HSE06, DD-r²SCAN, HISS and r²SCAN", "barrier_on_the_curves_eV": {"HSE06": "over 2.5", "DD-r²SCAN": "over 2.5", "HISS": "over 2.5", "r²SCAN": "over 2.5"}, "Marcus's_barrier_eV": {"HSE06": "over 2.5", "DD-r²SCAN": "over 2.5", "HISS": "over 2.5", "r²SCAN": "over 2.5"}, "emitted_light_eV": {"HSE06": 6.21, "DD-r²SCAN": 6.9, "HISS": 6.76, "r²SCAN": 6.52}, "its_width_at_0_K_eV": {"DD-r²SCAN": 0.81, "HISS": 0.81, "r²SCAN": 0.55}, "doubts_on_the_cross_section": "In HSE06 the capture releases over three times its relaxation energy, where one vibration gives far too little, and other routes usually take over. The coupling was taken at a minimum beyond the stretch over which the curves follow one orbital, so it may be another orbital's. An attractive centre often captures much faster through its hydrogen-like states.", "direct_multiphonon_cross_section_at_300_K_cm²": {"HSE06": "under 1e-24", "DD-r²SCAN": "under 1e-24", "HISS": "under 1e-24", "r²SCAN": "under 1e-24"}, "in_HSE06": {"coupling_eV_per_u½Å": 0.0083, "coupling_taken_at": "Ca_Al–Ge_Al(+2)", "Sommerfeld_factor_at_300_K": 20.0}}, "hole_capture": {"reaction": "Ca_Al–Ge_Al(+1) + h⁺ → Ca_Al–Ge_Al(+2)", "centre": "repulsive", "energy_released_eV": {"HSE06": 0.36, "DD-r²SCAN": 1.35, "HISS": 0.79, "r²SCAN": -0.22}, "barrier_rests_on_an_extended_curve_in": "HSE06, DD-r²SCAN, HISS and r²SCAN", "barrier_on_the_curves_eV": {"DD-r²SCAN": 0.01}, "Marcus's_barrier_eV": {"HSE06": 0.21, "DD-r²SCAN": 0.02, "HISS": 0.12, "r²SCAN": 0.31}, "absorbed_light_that_frees_the_carrier_eV": {"HSE06": 1.91, "DD-r²SCAN": 3.24, "HISS": 2.69, "r²SCAN": 0.63}, "doubts_on_the_cross_section": "The coupling was taken at a minimum beyond the stretch over which the curves follow one orbital, so it may be another orbital's.", "direct_multiphonon_cross_section_at_300_K_cm²": {"HSE06": 5.8e-22, "DD-r²SCAN": 4.3e-19, "HISS": 1.6e-20, "r²SCAN": 2e-24}, "its_range_among_the_hybrids_in_decades": 2.9, "in_HSE06": {"coupling_eV_per_u½Å": 0.0067, "coupling_taken_at": "Ca_Al–Ge_Al(+2)", "Sommerfeld_factor_at_300_K": 0.0013, "coefficient_at_300_K_cm³_per_s": 4.6e-15, "cross_section_cm²": {"150 K": 1.9e-23, "450 K": 5e-21}, "its_activation_energy_near_300_K_eV": 0.14}}, "agreement_between_methods": {"the_level_lies": {"in the gap's lower half": "HSE06, DD-r²SCAN and HISS", "outside the gap": "r²SCAN"}, "the_lower_barrier_on_the_curves_is": {"the hole's": "HSE06, DD-r²SCAN, HISS and r²SCAN"}, "the_electron's_capture_is": {"inverted": "HSE06, DD-r²SCAN, HISS and r²SCAN"}, "the_hole's_capture_is": {"not inverted": "HSE06, DD-r²SCAN, HISS and r²SCAN"}, "range_of_λ_among_the_hybrids_as_percent_of_its_mean": 15}, "atoms_in_HSE06": {"orbital_that_takes_the_carrier": "By Löwdin's projections at x = 0.5 and one k-point, which can make like atoms differ, it has 39% on O13 (mostly p) and 37% on O8 (mostly p), and 12% on the half of the atoms that is furthest from the defect.", "bonds_and_near_distances_that_change_most_Å_from_+2_to_+1": ["O8–O13 2.14 → 2.36", "O13–Al1 2.191 → 2.006", "Al3–O13 1.964 → 1.810", "Al1–O11 1.802 → 1.891", "Al2–O14 1.891 → 1.979", "O10–Ca1 2.952 → 3.036", "O8–Ca1 2.145 → 2.064"], "columns": "atom | place at x = 0, in Å from the defect's middle | move to x = 1, in Å | moments at x = 0 and 1, in μB | Bader charges likewise", "nearest_atoms": ["Ca1 | 0.03 0.03 1.48 | -0.09 0.02 -0.02 | 0.05 0.02 | 1.57 1.55", "Ge1 | -0.03 -0.03 -1.48 | 0.00 -0.01 0.01 | 0.00 0.00 | 2.60 2.59", "O1 | -0.93 1.34 -2.40 | 0.00 0.00 -0.01 | 0.00 0.00 | -1.58 -1.58", "O2 | -0.76 -1.50 -2.39 | 0.00 0.00 -0.01 | 0.00 0.00 | -1.58 -1.58", "O3 | 1.61 0.07 -2.39 | 0.00 0.00 0.00 | 0.00 0.00 | -1.58 -1.58", "O4 | -1.52 -0.02 -0.29 | -0.02 -0.01 -0.02 | 0.01 0.00 | -1.56 -1.57", "O5 | 0.75 -1.33 -0.30 | -0.01 0.00 0.00 | 0.00 0.00 | -1.57 -1.56", "O6 | 0.74 1.30 -0.31 | -0.01 0.01 -0.01 | 0.00 0.00 | -1.57 -1.57", "O7 | -1.09 -1.64 1.97 | -0.01 -0.02 0.00 | 0.00 0.00 | -1.67 -1.67", "O8 | 2.10 -0.23 1.99 | -0.16 0.07 -0.01 | 0.36 0.00 | -1.38 -1.67", "O9 | -0.92 1.89 1.98 | -0.01 0.03 0.01 | 0.40 0.40 | -1.34 -1.35", "O10 | 0.90 1.27 4.01 | -0.01 0.03 0.04 | 0.01 0.00 | -1.72 -1.73", "O11 | 0.67 -1.49 4.06 | 0.03 -0.01 0.00 | 0.00 0.00 | -1.73 -1.72", "Al1 | 2.34 -1.45 3.38 | 0.08 0.04 -0.12 | 0.01 0.00 | 2.58 2.59", "O12 | -0.79 4.01 1.84 | -0.01 0.03 0.00 | 0.45 0.45 | -1.32 -1.31", "O13 | 3.88 -1.40 1.83 | 0.02 -0.07 0.09 | 0.48 0.00 | -1.28 -1.72", "Al2 | 4.79 0.04 1.03 | -0.04 -0.08 0.07 | 0.01 0.00 | 2.59 2.59", "Al3 | 4.77 -2.83 2.83 | -0.01 0.03 -0.06 | 0.01 0.00 | 2.59 2.59", "O14 | 5.47 1.25 -0.25 | 0.00 -0.02 0.01 | 0.00 0.00 | -1.73 -1.72"]}, "curves_in_HSE06": {"columns": "x | Q in u½Å | the cell's energy in eV above its own minimum, of Ca_Al–Ge_Al(+2) | of Ca_Al–Ge_Al(+1). Brackets mark a point that the curve leaves out, as one charge's electrons are changing their state there or before it, and a dash one that wasn't obtained.", "points": ["-1.55 | -2.77 | 2.605 | –", "-1.15 | -2.05 | 1.405 | –", "-0.76 | -1.36 | 0.607 | –", "-0.38 | -0.68 | 0.151 | (1.457)", "0.00 | 0.00 | 0.000 | (1.150)", "0.25 | 0.44 | 0.060 | 0.742", "0.50 | 0.89 | 0.230 | 0.337", "0.75 | 1.33 | (0.472) | 0.085", "1.00 | 1.78 | (0.654) | 0.000", "1.32 | 2.35 | (0.831) | 0.146", "1.65 | 2.93 | (1.276) | 0.609", "1.98 | 3.52 | – | 1.410", "2.31 | 4.11 | – | 2.612"]}, "host_crystal": {"primitive_cell_Å": ["-4.7596 0.0000 0.0000", "2.3798 -4.1219 0.0000", "-2.3798 1.3740 4.3321"], "supercell_matrix": [[-2, -3, -1], [0, 2, -1], [3, 0, -1]], "nearest_image_Å": 12.7, "means_over_directions_in_r²SCAN": {"optical_permittivity": 3.1, "static_permittivity": 10.1, "mean_longitudinal_optical_phonon_meV": 108}, "masses_of_one_band_and_valley_in_HSE06": {"electron": {"density_of_states": 0.38, "harmonic_mean": 0.38}, "hole": {"density_of_states": 2.1, "harmonic_mean": 0.9}}}, "notes_on_the_results": {"notes_with_values_in_HSE06_unless_they_name_another_method": ["In HSE06, DD-r²SCAN and HISS the carrier changes its orbital on the defect between the minima. The curves keep to one orbital, so barriers beyond that change are less sure.", "In r²SCAN the level lies outside the gap, so one of the two charges would give up its carrier to a band."]}, "run_times": ["HSE06 relaxation and search for lower electronic states in our DFT code, 3 runs (190 atoms): 23 to 30 s each on one H100.", "HSE06 in our DFT code: both charges' relaxations, the points of both curves, and the searches for lower electronic states (190 atoms): 177 s on one H100.", "HSE06 relaxation of the perfect supercell, and band edges in the primitive cell, in our DFT code (190 atoms): 22 s on one H200.", "HSE06 electron–phonon couplings with the band edges in our DFT code (190 atoms): 75 s on one H100.", "DD-r²SCAN in our DFT code: both charges' relaxations, the points of both curves, and the searches for lower electronic states (190 atoms): 301 s on one H100.", "DD-r²SCAN relaxation of the perfect supercell, and band edges in the primitive cell, in our DFT code (190 atoms): 14 s on one H200.", "HISS in our DFT code: both charges' relaxations, the points of both curves, and the searches for lower electronic states (190 atoms): 381 s on one H100.", "HISS relaxation of the perfect supercell, and band edges in the primitive cell, in our DFT code (190 atoms): 28 s on one H200.", "r²SCAN in our DFT code: both charges' relaxations, the points of both curves, and the searches for lower electronic states (190 atoms): 1,184 s on 32 vCPUs (AMD EPYC 9755).", "r²SCAN relaxation of the perfect supercell, and band edges in the primitive cell, in our DFT code (190 atoms): 12 s on 32 vCPUs (AMD EPYC)."]}